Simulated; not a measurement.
{"formula": "LiCaGaP2", "space_group": "C2/m", "property": "spin–orbit splittings at the band edges", "method": {"name": "r²SCAN with spin–orbit coupling", "program": "dft", "known_error": "In our tests on 11 semiconductors with no atom heavier than tellurium, r²SCAN's split-off energies were typically 5% under the measured ones (in Carrier and Wei, arXiv:cond-mat/0403409), while its gaps are usually too narrow, and its spin splittings have had only one test against measurement (Sakano et al., arXiv:1205.3005)."}, "notes": ["The bands, and so the gap, were made self-consistent with spin–orbit coupling, with no atom moved.", "The crystal has an inversion, which with time reversal keeps every level twofold, so no band's spins are split.", "Coordinates of k are in the reciprocal axes of the conventional cell.", "The remaining notes are on the crystal's structure and ground state.", "The gap in r²SCAN is typically 20 to 30% too narrow, by our tests."], "values": {"r²SCAN_gap_without_the_coupling_eV": 1.22, "r²SCAN_gap_with_the_coupling_eV": 1.22, "valence_top_at": "Γ", "conduction_bottom_at": "zone-boundary point k = (1, 0, 0)", "valence_spin_splitting_meV": 0, "valence_spin_splitting_coefficient_α_eV_Å": 0, "conduction_spin_splitting_meV": 0, "conduction_spin_splitting_coefficient_α_eV_Å": 0}, "structure": {"cell": {"a": 13.402, "b": 3.956, "c": 9.644, "beta": 127.67}, "sites": [["Li", "4i", 0.149, 0, 0.4209], ["Ca", "4i", 0.294, 0, 0.8598], ["Ga", "4i", 0.4602, 0, 0.313], ["P", "4i", 0.0722, 0, 0.8569], ["P", "4i", 0.3325, 0, 0.4104]], "relaxed_in": "r²SCAN", "starting_structure": "a calculated one from the Alexandria database"}, "ground_state": {"method": "r²SCAN", "program": "dft", "energy_above_hull_meV_per_atom": 39, "magnetic_order": "none"}, "notes_on_the_results": {"notes": ["Without the coupling, neither edge is a threefold level that lies clear of the other bands, so no split-off energy is given."]}, "run_times": {"this_property": ["r²SCAN+SOC single point with band energies (10 atoms, 48 k-points, with a search for the band edges over many further k-points): 9 s on 16 vCPUs (Intel Xeon)."]}}